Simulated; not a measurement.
{"material": "amorphous SiO₂/largely crystalline HfO₂ with an oxide layer of Gd", "family": "dipole layers between amorphous silica and largely crystalline hafnia", "design": {"dopant": "Gd", "codopant": null, "share": 50}, "added_cations_1e14_per_cm2": {"Gd": 7.26}, "method": "Learned potentials made this structure. NEP89 quenched the two films, and PET-MAD relaxed them, and then, with every mass set to 25 u, melted the middle of the stack at 5000 K, held it at 3200 K for 4.5 ps, cooled it to 1400 K in 9 ps and then to 100 K, and relaxed it. r²SCAN in VASP at 420 eV (PAW, Γ point, dipole correction) then relaxed it for up to 12 steps, towards 0.12 eV/Å. Atoms tagged 0 stayed where the potentials put them, and those tagged 2 moved as one body. A threshold shift is the vacuum step of a blank, which is the same stack with a layer of HfO₂, less this stack's. The learned potential is poor for open 4f shells, so it melted Y in place of Gd, and only the DFT relaxation tells the two apart. There Gd is trivalent, with its 4f electrons held in the core, so their levels are left out of the gap. Our DFT code has no PAW file of Eu, Gd or Yb with 4f in the core, so VASP calculated these cells. The undoped ones are our DFT code's.", "check_against_measurements": "This method missed its check: for six elements, differences between mean shifts were 0.32 V off, where 0.25 was allowed and predicting no change gives 0.44. That supports a large change's direction, and not its size. The other quantities are unchecked. Measured with Gd alone, in other stacks: about −0.35 V from a cap of unknown dose, though +0.11 V without the gate's silicon overlayer (Caraveo-Frescas et al., Applied Physics Letters, 2012).", "limits": "There is no silicon channel, gate metal or fixed charge, and the layer was put at the interface by hand. The potentials have no explicit long-range electrostatics. PET-MAD's energies favour large dipoles more than r²SCAN's do, so it probably exaggerates differences between layers. The slab's free faces can set its gap. The melt's height is fixed by an assumed volume for each oxide, which the added thickness mostly repeats.", "note": "This is one small glass. Its step scatters from glass to glass by 0.6 to 1.2 V, depending on the layer, so only the mean of many is a prediction. A state's shares are of its weight inside VASP's PAW spheres, and another division would give other shares.", "zero_of_the_shifts": "The blank only adds HfO₂ to HfO₂, which should shift nothing, yet its vacuum step lies 0.26 ± 0.05 V from that of the stack with no layer, for an unknown cause. So the zero of these shifts is unsure by about that much, and those from the blank were mostly more negative than the measured ones.", "threshold_shift_of_all_cells_V": {"mean": -0.396, "standard_error": 0.07, "cells": 127, "mean_from_the_stack_with_no_layer": -0.132}, "r2SCAN": {"vacuum_step_hafnia_less_silica_eV": -0.96, "slab_gap_eV": 4.312, "highest_filled_state_shares": {"O": 0.91, "Si": 0.0, "Hf": 0.06, "Gd": 0.03}, "lowest_empty_state_shares": {"O": 0.17, "Si": 0.0, "Hf": 0.59, "Gd": 0.24}, "threshold_shift_V": -0.306, "largest_force_left_eV_per_angstrom": 0.218, "dopants": {"Gd": {"effective_coordination_number": 5.74, "oxygen_bond_angstrom": 2.35, "share_of_its_oxygens_on_Si": 0.35, "share_of_its_oxygens_on_Hf": 0.65}}, "Si_O_Si_bridges": 43, "oxygens_on_one_Si": 10, "O_O_bonds": 0}, "structure_from_the_learned_potentials": {"cell_angstrom": [10.5, 10.5, 29.0], "elements": "O O Si O O O O O O Si Si O Si Si Si O O O Si O O O Si O O O Si Si O O Si O O O Si O Si O O Si O O O O O Si O Si O Si Si O O Si Si Si O O O O O Si O O O O Si Si O O O O Hf O O Hf Hf O O Hf O O O Hf O O O O O O O O O Hf O O O Hf Hf O O Hf O Hf O O Hf O Hf O Hf O O O Hf O Hf Hf O O O O O Hf Hf O Hf Hf Hf Hf O O O O O O Hf O O O O Hf O O O Gd O O O O Gd O Gd Gd Gd O Gd O O Gd Gd O O O", "tags": "01111011100000101111101111100001011011100010001001100011011011101101010121122121111122211211222211222111122221212111122222112112111111221122222211111111111111111111", "positions_angstrom": [[4.499, 5.243, 8.007], [2.035, 2.454, 9.634], [2.308, 4.089, 12.931], [1.949, 2.647, 12.254], [3.71, 9.704, 9.654], [5.368, 9.921, 7.837], [3.617, 6.527, 10.151], [9.22, 0.884, 14.207], [7.627, 4.655, 13.409], [0.792, 3.009, 8.658], [7.914, 2.068, 6.383], [8.447, 5.785, 8.517], [2.76, 0.124, 5.643], [0.438, 2.083, 5.873], [7.705, 6.402, 9.867], [2.792, 8.955, 5.23], [0.394, 10.064, 18.15], [7.665, 8.023, 10.363], [8.918, 5.003, 12.461], [8.44, 5.704, 11.09], [0.033, 9.541, 12.763], [0.823, 3.657, 5.488], [2.894, 6.722, 11.578], [5.935, 0.884, 9.848], [9.812, 5.698, 15.688], [5.554, 9.503, 11.588], [2.321, 1.677, 11.026], [3.788, 9.513, 8.031], [1.086, 4.467, 7.939], [6.609, 2.054, 5.378], [2.963, 7.455, 6.06], [4.703, 4.132, 10.583], [4.731, 3.863, 5.753], [7.57, 2.923, 10.91], [4.702, 5.403, 9.624], [4.02, 1.155, 5.225], [0.375, 5.796, 14.495], [9.949, 6.032, 13.169], [6.568, 7.413, 12.746], [8.201, 5.135, 7.06], [9.337, 1.757, 5.63], [6.716, 5.608, 6.491], [9.769, 3.675, 12.085], [8.079, 3.522, 7.087], [2.84, 0.066, 7.262], [6.01, 0.874, 8.253], [6.148, 6.133, 9.731], [5.057, 2.26, 5.911], [9.622, 5.495, 6.289], [9.132, 2.638, 10.979], [4.778, 0.012, 10.55], [3.342, 8.028, 7.538], [1.396, 0.926, 5.183], [5.08, 5.308, 6.478], [1.511, 9.468, 12.105], [5.266, 7.195, 13.745], [7.493, 1.018, 7.574], [3.917, 1.136, 11.404], [1.528, 6.93, 14.65], [1.676, 6.366, 6.077], [3.806, 3.942, 13.529], [7.03, 8.611, 11.746], [9.96, 2.927, 9.577], [4.261, 6.503, 5.68], [1.59, 0.23, 11.082], [3.036, 8.304, 16.72], [0.707, 5.04, 6.427], [9.278, 0.126, 12.784], [0.707, 1.94, 7.455], [2.102, 5.347, 11.923], [5.08, 1.998, 7.524], [6.081, 1.674, 13.565], [8.98, 4.709, 22.278], [5.375, 10.163, 20.23], [5.131, 0.309, 15.7], [3.729, 2.122, 23.384], [7.229, 2.123, 23.386], [2.221, 0.338, 15.886], [5.478, 6.072, 23.759], [2.151, 9.144, 18.355], [0.034, 2.288, 18.135], [9.033, 5.053, 20.056], [9.393, 7.488, 18.838], [8.857, 8.833, 17.311], [0.225, 8.846, 22.002], [8.981, 3.267, 23.808], [3.728, 8.845, 21.999], [3.89, 2.693, 18.474], [1.349, 4.435, 14.245], [3.733, 6.123, 21.8], [3.984, 6.962, 12.769], [7.499, 7.674, 16.418], [7.223, 8.844, 22.001], [8.973, 9.958, 22.285], [7.227, 6.125, 21.8], [8.974, 0.823, 23.758], [1.999, 4.925, 20.141], [0.222, 6.205, 19.662], [5.476, 9.961, 22.288], [7.233, 3.595, 21.992], [1.978, 3.264, 23.802], [0.306, 0.887, 19.693], [5.6, 2.197, 20.195], [1.87, 8.834, 15.179], [0.337, 4.899, 18.144], [0.229, 6.126, 21.799], [5.481, 4.711, 22.277], [5.477, 0.826, 23.765], [0.225, 7.368, 23.388], [7.244, 5.0, 17.898], [3.727, 7.369, 23.388], [2.009, 10.154, 20.172], [8.973, 8.513, 23.813], [5.416, 4.96, 19.987], [9.037, 3.809, 18.112], [6.06, 1.334, 17.82], [5.918, 3.334, 18.542], [0.227, 2.122, 23.382], [1.976, 6.069, 23.755], [3.731, 3.593, 21.99], [1.977, 0.823, 23.755], [0.225, 0.874, 21.799], [5.226, 3.224, 16.303], [7.064, 0.603, 19.552], [7.223, 7.369, 23.389], [2.373, 2.964, 16.476], [1.93, 3.595, 18.402], [1.976, 9.956, 22.283], [3.864, 1.511, 16.716], [3.746, 6.139, 19.522], [1.985, 7.424, 19.342], [8.995, 0.034, 20.144], [3.689, 10.489, 18.148], [7.198, 9.231, 18.495], [3.734, 0.874, 21.801], [1.976, 8.512, 23.811], [3.904, 1.159, 19.852], [5.064, 8.558, 14.583], [7.224, 0.875, 21.802], [0.229, 3.594, 21.988], [5.474, 8.516, 23.817], [1.98, 4.708, 22.277], [8.977, 6.071, 23.757], [5.479, 3.269, 23.803], [2.551, 9.682, 13.36], [7.183, 6.634, 19.45], [9.447, 1.123, 11.514], [0.061, 9.079, 15.888], [1.889, 8.016, 11.48], [8.527, 0.241, 16.743], [0.009, 0.946, 16.108], [8.405, 3.28, 16.28], [5.962, 3.418, 12.24], [3.696, 4.687, 15.639], [4.698, 0.031, 13.618], [7.958, 9.675, 12.508], [5.463, 8.781, 16.979], [5.089, 7.383, 18.731], [7.868, 2.582, 19.109], [7.102, 1.607, 15.609], [7.652, 5.48, 15.592], [1.941, 2.152, 19.854], [5.458, 6.0, 14.832], [3.31, 5.166, 17.843]]}, "structure_after_r2SCAN": {"cell_angstrom": [10.5, 10.5, 29.0], "elements": "O O Si O O O O O O Si Si O Si Si Si O O O Si O O O Si O O O Si Si O O Si O O O Si O Si O O Si O O O O O Si O Si O Si Si O O Si Si Si O O O O O Si O O O O Si Si O O O O Hf O O Hf Hf O O Hf O O O Hf O O O O O O O O O Hf O O O Hf Hf O O Hf O Hf O O Hf O Hf O Hf O O O Hf O Hf Hf O O O O O Hf Hf O Hf Hf Hf Hf O O O O O O Hf O O O O Hf O O O Gd O O O O Gd O Gd Gd Gd O Gd O O Gd Gd O O O", "tags": "01111011100000101111101111100001011011100010001001100011011011101101010121122121111122211211222211222111122221212111122222112112111111221122222211111111111111111111", "positions_angstrom": [[4.499, 5.243, 8.007], [2.011, 2.459, 9.622], [2.241, 3.992, 12.861], [1.819, 2.532, 12.251], [3.683, 9.702, 9.641], [5.368, 9.921, 7.837], [3.636, 6.434, 10.106], [9.319, 0.844, 14.021], [7.649, 4.74, 13.305], [0.792, 3.009, 8.658], [7.914, 2.068, 6.383], [8.447, 5.785, 8.517], [2.76, 0.124, 5.643], [0.438, 2.083, 5.873], [7.681, 6.35, 9.883], [2.792, 8.955, 5.23], [0.727, 10.205, 17.927], [7.411, 7.975, 10.29], [8.984, 5.063, 12.417], [8.619, 5.875, 11.078], [-0.105, 9.427, 12.426], [0.823, 3.657, 5.488], [2.8, 6.616, 11.466], [5.887, 0.904, 9.848], [9.908, 5.74, 15.739], [5.449, 9.529, 11.588], [2.242, 1.621, 10.979], [3.788, 9.513, 8.031], [1.086, 4.467, 7.939], [6.609, 2.054, 5.378], [2.963, 7.455, 6.06], [4.491, 3.931, 10.482], [4.731, 3.863, 5.753], [7.559, 3.035, 10.791], [4.666, 5.253, 9.622], [4.02, 1.155, 5.225], [0.462, 5.764, 14.533], [10.021, 6.025, 13.221], [6.454, 7.51, 12.771], [8.201, 5.135, 7.06], [9.337, 1.757, 5.63], [6.716, 5.608, 6.491], [9.755, 3.688, 12.034], [8.079, 3.522, 7.087], [2.84, 0.066, 7.262], [6.01, 0.874, 8.253], [6.199, 5.752, 9.938], [5.057, 2.26, 5.911], [9.622, 5.495, 6.289], [9.1, 2.687, 10.899], [4.718, 0.039, 10.547], [3.342, 8.028, 7.538], [1.396, 0.926, 5.183], [5.08, 5.308, 6.478], [1.411, 9.353, 11.881], [5.099, 7.247, 13.66], [7.493, 1.018, 7.574], [3.823, 1.142, 11.37], [1.714, 6.805, 14.701], [1.676, 6.366, 6.077], [3.757, 3.857, 13.413], [6.895, 8.646, 11.691], [9.94, 2.976, 9.524], [4.261, 6.503, 5.68], [1.528, 0.168, 10.911], [3.217, 8.347, 16.699], [0.707, 5.04, 6.427], [9.249, 0.091, 12.589], [0.707, 1.94, 7.455], [2.015, 5.234, 11.83], [5.08, 1.998, 7.524], [6.077, 1.746, 13.42], [9.191, 4.791, 22.087], [5.606, 10.264, 20.03], [5.51, 0.294, 15.603], [3.94, 2.204, 23.192], [7.44, 2.205, 23.194], [2.822, 0.379, 15.355], [5.689, 6.153, 23.567], [2.378, 9.184, 18.299], [0.221, 2.389, 18.019], [9.246, 5.148, 19.87], [9.666, 7.572, 18.608], [9.057, 8.91, 17.117], [0.436, 8.928, 21.811], [9.192, 3.349, 23.616], [3.939, 8.927, 21.808], [4.118, 2.785, 18.326], [1.336, 4.353, 14.218], [3.944, 6.205, 21.608], [3.879, 6.843, 12.675], [7.67, 7.831, 16.167], [7.434, 8.926, 21.809], [9.184, 10.04, 22.094], [7.438, 6.207, 21.608], [9.185, 0.905, 23.566], [2.198, 4.965, 19.984], [0.444, 6.26, 19.477], [5.687, 10.043, 22.097], [7.444, 3.677, 21.8], [2.189, 3.346, 23.61], [0.518, 0.967, 19.506], [5.838, 2.286, 20.028], [2.226, 8.744, 15.019], [0.577, 4.949, 17.988], [0.44, 6.208, 21.607], [5.692, 4.793, 22.085], [5.688, 0.908, 23.573], [0.436, 7.45, 23.197], [7.426, 5.101, 17.745], [3.938, 7.451, 23.197], [2.207, 10.226, 20.03], [9.184, 8.595, 23.621], [5.616, 5.023, 19.824], [9.25, 3.916, 17.887], [6.26, 1.441, 17.669], [6.136, 3.442, 18.388], [0.438, 2.204, 23.191], [2.187, 6.151, 23.563], [3.942, 3.675, 21.798], [2.188, 0.904, 23.564], [0.436, 0.956, 21.607], [5.374, 3.316, 16.13], [7.29, 0.728, 19.373], [7.434, 7.451, 23.198], [2.513, 2.841, 16.392], [2.13, 3.609, 18.275], [2.187, 10.038, 22.092], [4.206, 1.58, 16.568], [3.93, 6.177, 19.376], [2.194, 7.463, 19.266], [9.216, 0.121, 19.941], [3.853, 10.595, 17.977], [7.444, 9.307, 18.305], [3.945, 0.956, 21.61], [2.187, 8.594, 23.62], [4.14, 1.256, 19.679], [4.626, 8.576, 14.464], [7.435, 0.957, 21.61], [0.44, 3.676, 21.796], [5.685, 8.598, 23.626], [2.191, 4.79, 22.085], [9.188, 6.153, 23.565], [5.69, 3.351, 23.612], [2.452, 9.546, 13.111], [7.394, 6.741, 19.322], [9.369, 1.148, 11.365], [0.437, 9.198, 15.661], [1.777, 7.88, 11.279], [8.868, 0.333, 16.612], [0.357, 0.992, 15.872], [8.555, 3.369, 16.104], [5.923, 3.494, 12.135], [3.714, 4.741, 15.502], [4.492, 0.215, 13.643], [7.873, 9.71, 12.382], [5.628, 8.839, 16.852], [5.258, 7.448, 18.629], [8.074, 2.694, 18.897], [7.38, 1.618, 15.345], [7.703, 5.577, 15.461], [2.168, 2.194, 19.706], [5.418, 6.106, 14.773], [3.468, 5.207, 17.707]]}, "run_times": ["melt and quench of 2 cells with the learned potential PET-MAD, 64 runs (164 atoms): 2,354 to 4,982 s each on 4 vCPUs (AMD EPYC, Intel Xeon).", "r²SCAN relaxation in VASP, 128 runs (164 atoms): 1,077 to 14,718 s each on 16 vCPUs (AMD EPYC, Intel Xeon).", "HSE06 single point in VASP, 4 runs (164 atoms): 1,086 to 1,858 s each on 16 vCPUs (AMD EPYC)."]}